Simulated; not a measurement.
{"material": "amorphous Al₅₉Hf₂₆Si₁₅ oxynitride with 32% N", "nominal_atomic_percent": {"Al": 23.89, "Hf": 10.53, "N": 19.04, "O": 40.47, "Si": 6.07}, "how_its_cells_were_made": "The learned potential PET-MAD-S 1.6 cooled 6 melts of about 100 atoms (starting temperature 3900 to 4500 K) at 86 to 99 K/ps, with its pressure corrected to DFT's, to 45% of their starting temperature, and then to 300 K in a few ps. VASP, in r²SCAN+rVV10 without spin, then relaxed each glass's atoms and volume at 0 K. Springs kept the hot anions from pairing. So fast a quench leaves more disorder than a real glass has, and the composition may really crystallise or unmix.", "cell": "Number 3 of 6. One cell's values scatter about the glass's.", "atoms_in_the_cell": {"Al": 23, "Hf": 11, "N": 19, "O": 40, "Si": 6}, "structure": {"method": "A learned potential's quench, last relaxed in r²SCAN+rVV10 by our DFT code.", "cubic_cell_side_angstrom": 10.485, "positions_angstrom": {"Al": [[6.74, 8.96, 3.99], [1.13, 8.04, 9.29], [1.82, 5.42, 3.8], [4.22, 2.06, 7.27], [4.24, 7.97, 4.26], [6.69, 5.87, 3.19], [3.67, 7.74, 7.57], [4.78, 9.69, 1.73], [5.27, 6.83, 0.29], [1.62, 7.71, 5.96], [9.26, 1.61, 2.55], [5.72, 3.62, 4.95], [8.66, 2.48, 5.43], [4.92, 10.03, 6.47], [9.32, 4.8, 2.25], [2.59, 7.52, 1.8], [10.16, 0.08, 8.6], [4.78, 9.92, 9.58], [8.31, 4.51, 7.18], [4.63, 2.4, 0.2], [4.15, 4.5, 2.18], [10.2, 5.17, 5.34], [7.88, 6.99, 0.91]], "Hf": [[9.37, 9.96, 5.86], [7.51, 10.4, 0.97], [1.76, 10.04, 3.21], [0.31, 2.85, 8.08], [2.81, 5.35, 9.92], [5.57, 4.66, 8.11], [7.32, 1.56, 8.22], [1.46, 3.05, 1.34], [9.86, 7.54, 3.77], [7.16, 8.62, 8.45], [2.73, 4.67, 6.76]], "N": [[7.2, 3.52, 8.29], [0.03, 5.46, 3.49], [3.67, 5.97, 7.94], [0.93, 4.77, 0.35], [7.68, 1.79, 1.69], [0.59, 9.72, 10.02], [6.47, 9.42, 2.28], [0.46, 0.67, 7.04], [3.47, 9.02, 2.78], [0.73, 8.37, 2.11], [0.56, 8.86, 5.0], [6.24, 7.14, 4.49], [9.84, 3.63, 6.3], [1.48, 5.82, 5.65], [8.94, 6.49, 5.53], [4.59, 3.69, 6.4], [5.02, 8.9, 7.97], [6.76, 10.35, 9.47], [1.86, 0.85, 1.59]], "O": [[2.18, 2.55, 6.85], [1.87, 8.12, 7.72], [9.59, 4.54, 8.67], [6.9, 7.24, 9.85], [5.0, 5.29, 9.91], [6.29, 6.42, 1.6], [5.27, 9.52, 4.84], [3.37, 0.48, 6.66], [4.92, 0.7, 0.68], [7.41, 3.79, 5.55], [6.93, 5.99, 7.14], [5.22, 4.81, 3.64], [3.4, 7.99, 5.81], [3.74, 6.08, 1.33], [6.07, 2.3, 3.84], [1.27, 1.94, 9.83], [9.35, 1.35, 4.27], [8.9, 5.5, 0.59], [7.38, 8.54, 6.41], [9.28, 1.56, 8.96], [5.68, 1.04, 7.04], [1.74, 4.32, 8.44], [8.78, 8.57, 0.6], [8.51, 9.11, 4.18], [10.08, 3.11, 2.15], [8.37, 6.74, 2.66], [8.2, 1.1, 6.46], [2.56, 4.03, 2.95], [1.87, 0.97, 4.61], [4.64, 2.62, 8.94], [2.85, 6.79, 3.5], [2.3, 7.33, 10.4], [9.1, 9.36, 7.91], [4.69, 8.55, 0.29], [3.09, 0.03, 9.53], [3.3, 3.55, 0.57], [7.64, 4.27, 2.8], [5.47, 3.35, 1.48], [10.3, 6.92, 9.36], [9.6, 0.09, 1.7]], "Si": [[6.71, 2.87, 2.47], [10.24, 9.22, 1.01], [10.12, 5.42, 9.95], [1.88, 1.03, 6.21], [1.83, 0.49, 10.41], [7.36, 6.98, 5.82]]}}, "density": {"method": "The volume that VASP's r²SCAN+rVV10 gave after the learned potential's quench.", "known_error": "It was 4% from the measured density (root mean square) in 45 oxide glasses and dense films.", "g_per_cm3": 5.27}, "thermal_conductivity": {"method": "Calculated by the harmonic theory of Allen and Feldman, in r²SCAN+rVV10 without spin, by our plane-wave PAW DFT code. That relaxed the cell's atoms again at its volume, to 0.003 eV/Å, and found its force constants by perturbation theory, at 500 eV and Γ. They were interpolated to 4×4×4 wavevectors, with the long-ranged forces of the Born charges. A mode's diffusivity sums its couplings to the others by the heat flux, and we gave that sum's delta function a Gaussian's standard deviation of 1.5 meV, which is four spacings of the lower half of the modes. The modes have Bose–Einstein statistics, and the structure is frozen at every temperature. Anharmonicity, the long free paths of sound waves, any electrons' heat and a film's interfaces are left out.", "known_error": "It usually reads low, and it failed its check on films. For about 55 bulk oxide glasses at room temperature, it gave a median 0.8 of the measured value, and 0.65 to 1.1 for eight in ten. About a quarter of those were measured as diffusivities, which we multiplied by our own heat capacities. For 19 oxide and nitride films the median was 0.8 too, but that range was 0.5 to 1.6, and it predicted the changes between one laboratory's films no better than assuming none. In–Zn and In–Ga–Zn oxides read 0.45 to 0.75, and no oxide of Hf or Zr could be checked. Other temperatures are nearly unchecked, and the cold values can be much lower still, as Si₃N₄'s was at 100 K.", "at_300_k_w_per_m_k": 0.897, "along_x_y_and_z_at_300_k_w_per_m_k": [0.923, 0.87, 0.897], "by_temperature_w_per_m_k": {"100 K": 0.353, "150 K": 0.544, "200 K": 0.696, "250 K": 0.811, "300 K": 0.897, "400 K": 1.01, "500 K": 1.08, "600 K": 1.12}}, "dielectric_response": {"method": "Perturbation theory in r²SCAN+rVV10 by our DFT code, on a shifted 2×2×2 mesh, with the ions' part from the harmonic modes at Γ. One soft mode can dominate that part in a cell.", "known_error": "These weren't themselves checked against measurements. In 356 oxide cells both constants were a median 2% above those of a method in VASP, whose static constant erred by about 25% against measured oxides. That one was 1.6 to 1.8 times too high for five of nine films with much La or Zr, and only 0.4 to 0.6 of the four highest measured constants, those of Nb₂O₅, SrTa₂O₆, LaLuO₃ and a bismuth borate.", "electronic_dielectric_constant": 3.85, "static_dielectric_constant": 12.4, "mean_born_charges_e": {"Al": 2.84, "Hf": 4.43, "N": -2.59, "O": -2.12, "Si": 3.29}}, "run_times": ["r²SCAN+rVV10 relaxation, perturbation theory with a field and Allen–Feldman sums in our DFT code (99 atoms): 588 s on 16 vCPUs (AMD EPYC)."]}